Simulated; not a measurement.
{"formula": "La2Zn4InSi3", "space_group": "P-4m2", "property": "plasma frequency and Fermi velocity", "method": {"name": "r²SCAN", "program": "The DFT code and BoltzTraP2 26.3.1", "known_error": "In our tests on 28 metals, its plasma frequencies missed the measured ones by 13% in the median and were mostly too high, most of all in the magnets Fe and FeSn, at 1.7 and 2.6 times the measured."}, "notes": ["BoltzTraP2 interpolated the bands from 1672 irreducible k-points. The sums over the Fermi surface are at 300 K, without spin–orbit coupling. The plasma frequency is Drude's, unscreened. All electrons are taken to have one mean free path λ, which isn't calculated. Correlations that make electrons heavier are left out."], "structure": {"cell": {"a": 4.36, "c": 10.346}, "sites": [["La", "2g", 0, 0.5, 0.2436], ["Zn", "1a", 0, 0, 0], ["Zn", "1b", 0.5, 0.5, 0], ["Zn", "2g", 0, 0.5, 0.6411], ["In", "1c", 0.5, 0.5, 0.5], ["Si", "1d", 0, 0, 0.5], ["Si", "2g", 0, 0.5, 0.8726]], "relaxed_in": "r²SCAN", "starting_structure": "a calculated one from the Alexandria database"}, "values": {"plasma_frequency_eV": 3.93, "rms_fermi_velocity_1e5_m_per_s": 6.7, "resistivity_times_mean_free_path_1e-16_ohm_m2": 23.1, "lowest_plasma_frequency_eV": 2.64, "highest_plasma_frequency_eV": 4.44, "resistivity_times_mean_free_path_along_best_axis_1e-16_ohm_m2": 19.4, "resistivity_times_mean_free_path_along_worst_axis_1e-16_ohm_m2": 37.6}, "ground_state": {"method": "r²SCAN", "program": "dft", "energy_above_hull_meV_per_atom": 60, "magnetic_order": "none"}, "notes_on_the_results": {"notes": ["The plasma frequency is 4.44 eV in the ab plane and 2.64 along c, with a root mean square of 3.93. On their own k-mesh, these sums have 0.26 states per eV and atom at the Fermi level.", "The resistivity times λ is 19.4 × 10⁻¹⁶ Ω m² in the ab plane and 37.6 along c, with a harmonic mean of 23.1."]}, "run_times": {"this_property": ["r²SCAN single point with band energies (10 atoms, 256 k-points, bands at 50 k-points): 23 s on 4 vCPUs (AMD EPYC).", "r²SCAN single point with band energies, 8 runs (10 atoms, 256 k-points): from 16 s (bands at 252 k-points) to 50 s (bands at 1,672 k-points) on 16 vCPUs (AMD EPYC), summing to 3.2 min.", "BoltzTraP2, band interpolation and Boltzmann transport, 5 runs (10 atoms): from 3 s (4 bands, 50 irreducible k-points) to 23 s (5 bands, 1,672 irreducible k-points) on 4 vCPUs (AMD EPYC), summing to 44 s.", "Together these used 56 vCPU-minutes."]}}